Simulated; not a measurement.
{"formula": "In3AsP2", "space_group": "Cc", "property": "Raman spectrum", "method": {"name": "harmonic modes at Γ, from force constants by displacements in r²SCAN+rVV10, and Born charges and Raman tensors by perturbation theory in r²SCAN, with Placzek's formula for a powder's areas at 532 nm and 300 K, off resonance", "program": "The DFT code, with our own scripts for the modes, their symmetries and their areas", "known_error": "In our tests on 40 insulators, half of 110 measured Raman lines were met within 1.4%, and nine in ten within 7%; the line of largest area was the one that is measured strongest in 8 of 10 crystals (whose spectra we took from memory), and no efficiency was set against a measured one."}, "notes": ["Strongest means of largest area. Widths aren't calculated, and a narrow line may stand taller.", "Only a few kinds of bond are examined in naming a mode's motion, so it may also stretch others.", "Stability away from Γ wasn't calculated."], "caution": "Some of these results are doubtful; see the notes after them.", "values": {"lines_allowed_by_symmetry": 33, "strongest_line_cm-1": 299, "strongest_line_percent_of_area": 13, "strongest_line_efficiency_1e-9_per_cm_per_sr": 510, "total_efficiency_1e-9_per_cm_per_sr": 3800, "lines": [{"frequency_cm-1": 49, "symmetry": "A′", "area_percent_of_strongest": null, "kinetic_energy_and_motion": "In 75%, As 16%"}, {"frequency_cm-1": 49, "symmetry": "A″", "area_percent_of_strongest": null, "kinetic_energy_and_motion": "In 74%, As 16%"}, {"frequency_cm-1": 60, "symmetry": "A″", "area_percent_of_strongest": 3, "kinetic_energy_and_motion": "In 76%, As 18%"}, {"frequency_cm-1": 64, "symmetry": "A′", "area_percent_of_strongest": 2, "kinetic_energy_and_motion": "In 81%"}, {"frequency_cm-1": 70, "symmetry": "A′", "area_percent_of_strongest": 3, "kinetic_energy_and_motion": "In 83%"}, {"frequency_cm-1": 71, "symmetry": "A″", "area_percent_of_strongest": 10, "kinetic_energy_and_motion": "In 84%"}, {"frequency_cm-1": 87, "symmetry": "A′", "area_percent_of_strongest": 5, "kinetic_energy_and_motion": "In 83%"}, {"frequency_cm-1": 88, "symmetry": "A″", "area_percent_of_strongest": "<1", "kinetic_energy_and_motion": "In 83%"}, {"frequency_cm-1": 90, "symmetry": "A′", "area_percent_of_strongest": "<1", "kinetic_energy_and_motion": "In 86%"}, {"frequency_cm-1": 91, "symmetry": "A″", "area_percent_of_strongest": "<1", "kinetic_energy_and_motion": "In 86%"}, {"frequency_cm-1": 149, "symmetry": "A′", "area_percent_of_strongest": 55, "kinetic_energy_and_motion": "In 96%"}, {"frequency_cm-1": 150, "symmetry": "A″", "area_percent_of_strongest": "<1", "kinetic_energy_and_motion": "In 97%"}, {"frequency_cm-1": 154, "symmetry": "A″", "area_percent_of_strongest": "<1", "kinetic_energy_and_motion": "In 98%"}, {"frequency_cm-1": 155, "symmetry": "A′", "area_percent_of_strongest": 3, "kinetic_energy_and_motion": "In 97%"}, {"frequency_cm-1": 161, "symmetry": "A″", "area_percent_of_strongest": "<1", "kinetic_energy_and_motion": "In 95%"}, {"frequency_cm-1": 210, "symmetry": "A″", "area_percent_of_strongest": 27, "kinetic_energy_and_motion": "As 76%, In 22%; stretches In–As"}, {"frequency_cm-1": 211, "symmetry": "A′", "area_percent_of_strongest": 28, "kinetic_energy_and_motion": "As 74%, In 24%; stretches In–As"}, {"frequency_cm-1": 215, "symmetry": "A″", "area_percent_of_strongest": 22, "kinetic_energy_and_motion": "As 73%, In 26%; stretches In–As"}, {"frequency_cm-1": 215, "symmetry": "A′", "area_percent_of_strongest": 61, "kinetic_energy_and_motion": "As 72%, In 27%; stretches In–As"}, {"frequency_cm-1": 222, "symmetry": "A″", "area_percent_of_strongest": 59, "kinetic_energy_and_motion": "As 72%, In 28%; stretches In–As"}, {"frequency_cm-1": 222, "symmetry": "A′", "area_percent_of_strongest": 74, "kinetic_energy_and_motion": "As 68%, In 31%; stretches In–As"}, {"frequency_cm-1": 298, "symmetry": "A″", "area_percent_of_strongest": 93, "kinetic_energy_and_motion": "P 88%; stretches In–P"}, {"frequency_cm-1": 299, "symmetry": "A′", "area_percent_of_strongest": 100, "kinetic_energy_and_motion": "P 87%; stretches In–P"}, {"frequency_cm-1": 302, "symmetry": "A′", "area_percent_of_strongest": 66, "kinetic_energy_and_motion": "P 88%; stretches In–P"}, {"frequency_cm-1": 305, "symmetry": "A″", "area_percent_of_strongest": 17, "kinetic_energy_and_motion": "P 90%; stretches In–P"}, {"frequency_cm-1": 306, "symmetry": "A′", "area_percent_of_strongest": 18, "kinetic_energy_and_motion": "P 86%; stretches In–P"}, {"frequency_cm-1": 308, "symmetry": "A′", "area_percent_of_strongest": 22, "kinetic_energy_and_motion": "P 85%; stretches In–P"}, {"frequency_cm-1": 311, "symmetry": "A″", "area_percent_of_strongest": 7, "kinetic_energy_and_motion": "P 86%; stretches In–P"}, {"frequency_cm-1": 319, "symmetry": "A″", "area_percent_of_strongest": 20, "kinetic_energy_and_motion": "P 93%; stretches In–P"}, {"frequency_cm-1": 328, "symmetry": "A′", "area_percent_of_strongest": 16, "kinetic_energy_and_motion": "P 88%; stretches In–P"}, {"frequency_cm-1": 330, "symmetry": "A″", "area_percent_of_strongest": 18, "kinetic_energy_and_motion": "P 91%; stretches In–P"}, {"frequency_cm-1": 333, "symmetry": "A′", "area_percent_of_strongest": 17, "kinetic_energy_and_motion": "P 88%; stretches In–P"}, {"frequency_cm-1": 335, "symmetry": "A″", "area_percent_of_strongest": 5, "kinetic_energy_and_motion": "P 89%; stretches In–P"}], "optical_modes_by_where_symmetry_allows_them": {"Raman and infrared": "16A′ + 17A″"}, "mean_electronic_permittivity": 10.49}, "structure": {"cell": {"a": 7.286, "b": 12.624, "c": 7.284, "beta": 109.45}, "sites": [["In", "4a", 0, 0.083, 0], ["In", "4a", 0.0097, 0.2459, 0.5008], ["In", "4a", 0.0118, 0.4124, 0.0086], ["As", "4a", 0.3821, 0.0842, 0.1275], ["P", "4a", 0.3819, 0.2517, 0.6285], ["P", "4a", 0.3825, 0.417, 0.1282]], "relaxed_in": "r²SCAN+rVV10", "starting_structure": "a calculated one from the Alexandria database"}, "ground_state": {"method": "r²SCAN+rVV10", "program": "dft", "energy_above_hull_meV_per_atom": 2, "magnetic_order": "none"}, "notes_on_the_results": {"notes": ["Its lines under 50 cm⁻¹ aren't counted among the strongest, in the shares or in the efficiencies. They lie close to the laser's own line, and their areas go nearly as the inverse square of an unsure frequency. As calculated, and in percent of the strongest line above 50 cm⁻¹, those areas are under 1 at 49 and under 1 at 49 cm⁻¹.", "The line at 298 cm⁻¹ is 93% as strong as the strongest, so a small error could make them change places.", "A spectrum might not resolve the strongest and the line at 298.2 cm⁻¹. As one line, they would have an efficiency of 973 × 10⁻⁹ per cm and steradian, but only vibrations that symmetry makes equal count as one line here.", "In the vibration at 299 cm⁻¹, with the largest move of an atom taken as 0.1 Å, the first-order changes of length include −0.09 to +0.09 Å for In–P (2.55 to 2.56 Å long).", "For the three strongest lines above 50 cm⁻¹, the sites with at least 15% of the kinetic energy are: P2 (49%) and P1 (38%) in the A′ line at 299 cm⁻¹; P2 (57%) and P1 (31%) in the A″ line at 298 cm⁻¹; As (68%) and In3 (28%) in the A′ line at 222 cm⁻¹. An element's sites are numbered in the structure's order.", "With a least direct gap of only 0.74 eV in r²SCAN+rVV10, the Raman strengths are rough, and in our test a gap of 1.2 eV gave ZnO the wrong strongest line. They grow fast as a gap narrows, so any error in the gap shows in them, and a laser of 2.33 eV that is near the real gap, or above it, gives other strengths, by resonance.", "Polar modes are given at their transverse frequencies, with only the Raman area that is scattered within about 15 cm⁻¹ of those. Their longitudinal and oblique waves scatter at other frequencies, up to 340 cm⁻¹, and are left out of the lines, the total and the shares.", "The remaining notes are on the crystal's structure and ground state.", "At its size, the gap in r²SCAN+rVV10 is typically 20 to 40% too narrow, by our tests, and can be under half the real one."]}, "run_times": {"this_property": ["r²SCAN+rVV10 finite-difference Γ-point phonons with their ground state (12 atoms, 5×5×5 k-mesh): 4.1 min on 16 vCPUs (AMD EPYC).", "r²SCAN DFPT permittivity and Born charges with their ground state (12 atoms, 5×5×5 k-mesh, further k-points of its own for the field's response): 3.8 min on 16 vCPUs (Intel Xeon).", "r²SCAN DFPT Raman tensors and χ⁽²⁾ with their ground state (12 atoms, 4×4×4 k-mesh, 6×6×6 k-mesh for the density and further k-points of its own for the field's response): 35 min on 16 vCPUs (AMD EPYC).", "Together these used 11 vCPU-hours."]}}